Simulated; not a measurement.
{"formula": "V2Mo", "space_group": "Fmmm", "property": "optical response and colour of a metal", "method": {"name": "r²SCAN", "program": "dft", "known_error": "In our tests on 21 metals, its reflectance near 633 nm missed the measured one by 4 percentage points in the median, but by 19 to 28 in copper, TiN and AuAl₂, and in an earlier test by 38 in VN."}, "notes": ["The spectrum is that of independent particles, without local fields or spin–orbit coupling. The free electrons' damping isn't calculated, but taken as 0.1 eV. The transitions between bands are smeared by 0.1 eV, and their lifetimes, which would smooth peaks and dips, are left out.", "A reflectance is a flat surface's at normal incidence, and the colour is that of its mirror reflection in daylight. They and ε are means over polarisations. The film is free-standing and has that mean ε, and the sunlight is AM1.5G. The sphere is far smaller than the wavelength, and a value for a range is a mean over photon energy. The dip is the lowest clear local minimum from 390 to 750 nm, and its place is only rough.", "The lowest plasmon is taken as the first energy at which ε₁ rises through zero with an ε₂ under 2, or under 5 if that zero is sharp. The strongest peak of energy loss can lie far higher. Over 8 eV ε₁ often grazes zero, so the plasmon can be many eV wide, and another zero could have counted. Its energy hasn't been tested against measurement."], "values": {"unscreened_plasma_energy_of_free_electrons_eV": 7.27, "least_unscreened_plasma_energy_over_polarisations_eV": 6.9, "polarisation_of_plasmon_and_onset": "along a", "lowest_plasmon_eV": 10.92, "interband_onset_eV": null, "reflectance_percent": {"450 nm": 55, "550 nm": 58, "633 nm": 60, "650 nm": 60}, "permittivity_at_633_nm": {"ε1": -1.8, "ε2": 27}, "dip_in_reflectance": {"wavelength_nm": 410, "reflectance_percent": 52}, "interband_ε2": {"0.5 eV": 56, "0.75 eV": 36, "1 eV": 30, "1.25 eV": 28, "1.5 eV": 29, "2 eV": 27, "3 eV": 21, "5 eV": 12}, "plasmonic_quality_−ε1/ε2_at_633_nm": 0.07, "colour_CIELAB": {"L*": 81, "a*": 0, "b*": 3, "C*": 3}, "sunlight_absorbed_by_an_opaque_piece_percent": 34, "daylight_through_a_10_nm_film_percent": 16, "width_of_hyperbolic_range_eV": 0.0, "absorption_of_a_small_sphere_in_water_um2_per_um3": {"400 to 700 nm": 11, "700 to 1350 nm": 4.2}, "mean_interband_ε2_from_800_to_2500_nm": 33}, "structure": {"cell": {"a": 3.051, "b": 4.405, "c": 12.518}, "sites": [["V", "8i", 0, 0, 0.3299], ["Mo", "4a", 0, 0, 0]], "relaxed_in": "r²SCAN", "starting_structure": "a calculated one, made by putting other elements into a structure from the Materials Project or the Crystallography Open Database and relaxing it with the learned potential PET-OMat"}, "ground_state": {"method": "r²SCAN", "program": "dft", "energy_above_hull_meV_per_atom": 34, "magnetic_order": "none"}, "notes_on_the_results": {"notes": ["The free electrons' plasma energy is 7.27 eV (7.7 along a, 7.2 along b and 6.9 along c). The plasmon is given for light polarised along a, where the crystal conducts best. That polarisation's ε₁ first rises through zero at 2.65 eV, but with an ε₂ of 22 that is too damped to count as a plasmon. The lowest zero that is sharp, or has little loss, is the plasmon at 10.92 eV.", "Up to 8 eV, the mean ε₂ of the transitions between bands has local peaks of 30 at 3.6 eV and 4.6 at 7.5 eV. For light polarised along a, the ε₂ of the transitions between bands is already over 1 at 0.3 eV, the lowest energy that is looked at, so no onset is given. A clear window, in which it stays under 1 just above the plasmon, is looked for only where the plasmon lies under 5 eV.", "At 633 nm, by axis, ε is −4.0 + 29i along a, −1.7 + 23i along b and 0.20 + 30i along c. Depending on the polarisation, it reflects 62% along a, 57% along b and 60% along c, a contrast of 5 points.", "The absorption of a small sphere of it in water has no strong, clear peak between 0.5 and 5 eV, but rises to 29 μm² per μm³ by 5 eV. The sphere's plasmon needs ε₁ near −3.5 and a small ε₂.", "From 1.94 eV to 2.84 eV, ε₁ is negative for one polarisation and positive for another, and that is the widest of several such stretches. But to count as hyperbolic it has to be larger in size than ε₂ in both, and no such range is 0.05 eV wide. Within that stretch it comes nearest at 2.69 eV, where ε is 0.40 + 22i along a, 1.8 + 22i along b and −2.0 + 23i along c.", "The remaining notes are on the crystal's structure and ground state.", "Another structure of this formula, one from Alexandria in space group C2/m, lies 23 meV per atom below the crystal."]}, "run_times": {"this_property": ["r²SCAN single point with independent-particle optics (3 atoms, 1,500 k-points, 50 bands, k·p interpolation between the k-points): 1.9 min on 4 vCPUs (Intel Xeon)."]}}